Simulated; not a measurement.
{"formula": "HgIn2Te4", "space_group": "I-42m", "property": "formation and cohesive energy", "units": {"formation energy": "eV per atom", "cohesive energy": "eV per atom"}, "notes": ["These energies are for 0 K, without zero-point motion, and without spin–orbit coupling unless their method names it.", "Two orderings of Hg and In have been reported. This is the one in I-42m, and the one in I-4 is calculated apart.", "A method without structure_from relaxed the crystal itself. Its time sums all of its runs on this crystal, with any search of magnetic orders. A method with structure_from starts from that ground state, whose runs its time leaves out, and so does one with relaxed_again_from, which then relaxes the crystal by its own method. Runs on elements and free atoms, which many crystals share, are mostly left out too. Machines differ, so like runs' times can differ severalfold. K-points are counted before symmetry."], "calculated": {"the local density approximation": [{"method": "LDA", "program": "our DFT code", "notes": ["Its PAW files were made for PBE, and in tests two programs' LDA formation energies typically differed by 0.01 eV per atom, and by 0.02 in oxides."], "values": {"formation energy": -0.25}, "vCPU_hours": 0.16, "longest_run": "Our DFT code, LDA single point with band energies (7 atoms, 5×5×5 k-mesh, bands at 70 k-points): 33 s on 4 vCPUs (Intel Xeon)"}], "GGAs": [{"method": "AM05", "program": "VASP 6.6.1", "values": {"formation energy": -0.281}}, {"method": "BLYP", "program": "our DFT code", "values": {"formation energy": -0.312}, "vCPU_hours": 0.16, "longest_run": "Our DFT code, BLYP relaxation (7 atoms, 75 k-points, 10 steps): 50 s on 4 vCPUs (AMD EPYC)"}, {"method": "PBE", "program": "VASP 6.6.1", "values": {"formation energy": -0.299}, "notes_on_the_results": {"notes": ["Its formation energy is from simple cubic Hg (space group Pm-3m, not its usual form), tetragonal In (space group I4/mmm) and trigonal Te (space group P3_121)."]}}, {"method": "PBE", "program": "our DFT code", "values": {"formation energy": -0.301}, "vCPU_hours": 0.2, "longest_run": "Our DFT code, PBE relaxation (7 atoms, 75 k-points, 7 steps): 48 s on 4 vCPUs (Intel Xeon)"}, {"method": "PBEsol", "program": "our DFT code", "values": {"formation energy": -0.257}, "vCPU_hours": 0.19, "longest_run": "Our DFT code, PBEsol relaxation (7 atoms, 75 k-points, 8 steps): 52 s on 4 vCPUs (Intel Xeon)"}, {"method": "PBEsol", "program": "VASP 6.6.1", "values": {"formation energy": -0.254}}, {"method": "revPBE", "program": "our DFT code", "values": {"formation energy": -0.302}, "vCPU_hours": 0.16, "longest_run": "Our DFT code, revPBE relaxation (7 atoms, 75 k-points, 12 steps): 57 s on 4 vCPUs (AMD EPYC)"}, {"method": "RPBE", "program": "our DFT code", "values": {"formation energy": -0.288}, "vCPU_hours": 0.21, "longest_run": "Our DFT code, RPBE relaxation (7 atoms, 75 k-points, 9 steps): 71 s on 4 vCPUs (Intel Xeon)", "notes_on_the_results": {"notes": ["Its formation energy is from fcc Hg (space group Fm-3m, not its usual form), tetragonal In (space group I4/mmm) and trigonal Te (space group P3_121)."]}}], "GGAs with dispersion forces": [{"method": "BEEF-vdW", "program": "VASP 6.6.1", "values": {"formation energy": -0.262}, "notes_on_the_results": {"notes": ["Its formation energy is from fcc Hg (space group Fm-3m, not its usual form; BEEF-vdW hardly binds mercury, so this is a much expanded insulator, and not the metal), tetragonal In (space group I4/mmm) and trigonal Te (space group P3_121)."]}}, {"method": "optB86b-vdW", "program": "VASP 6.6.1", "values": {"formation energy": -0.241}}, {"method": "optB88-vdW", "program": "VASP 6.6.1", "values": {"formation energy": -0.258}}, {"method": "PBE+D3", "program": "our DFT code", "values": {"formation energy": -0.241}, "vCPU_hours": 0.19, "longest_run": "Our DFT code, PBE+D3 relaxation (7 atoms, 75 k-points, 8 steps): 55 s on 4 vCPUs (Intel Xeon)", "notes_on_the_results": {"notes": ["Its formation energy is from bcc Hg (space group Im-3m; PBE+D3 puts this form 10 meV per atom lower than α-Hg), fcc In (space group Fm-3m, not its usual form) and trigonal Te (space group P3_121)."]}}, {"method": "rev-vdW-DF2", "program": "VASP 6.6.1", "values": {"formation energy": -0.245}}, {"method": "revPBE+D3", "program": "our DFT code", "values": {"formation energy": -0.21}, "vCPU_hours": 0.19, "longest_run": "Our DFT code, revPBE+D3 single point with band energies (7 atoms, 5×5×5 k-mesh, bands at 61 k-points): 45 s on 4 vCPUs (Intel Xeon)", "notes_on_the_results": {"notes": ["Its formation energy is from bcc Hg (space group Im-3m; revPBE+D3 puts this form 12 meV per atom lower than α-Hg), fcc In (space group Fm-3m, not its usual form) and trigonal Te (space group P3_121)."]}}, {"method": "rVV10", "program": "VASP 6.6.1", "values": {"formation energy": -0.242}, "notes_on_the_results": {"notes": ["Its formation energy is from bcc Hg (space group Im-3m; rVV10 puts this form 18 meV per atom lower than α-Hg), fcc In (space group Fm-3m, not its usual form) and trigonal Te (space group P3_121)."]}}, {"method": "vdW-DF-cx", "program": "VASP 6.6.1", "values": {"formation energy": -0.223}}, {"method": "vdW-DF2", "program": "VASP 6.6.1", "values": {"formation energy": -0.25}, "notes_on_the_results": {"notes": ["Its formation energy is from fcc Hg (space group Fm-3m, not its usual form), tetragonal In (space group I4/mmm) and trigonal Te (space group P3_121)."]}}, {"method": "vdW-DF3-opt2", "program": "VASP 6.6.1", "values": {"formation energy": -0.239}}], "meta-GGAs": [{"method": "LAK", "program": "VASP 6.6.1", "values": {"formation energy": -0.387}, "notes_on_the_results": {"notes": ["Its formation energy is from fcc Hg (space group Fm-3m, not its usual form), tetragonal In (space group I4/mmm) and trigonal Te (space group P3_121)."]}}, {"method": "MS2", "program": "VASP 6.6.1", "values": {"formation energy": -0.284}}, {"method": "revTPSS", "program": "VASP 6.6.1", "notes": ["In our tests this functional took one or more elements, which it isn't run on, to energies that seem too low by over 0.1 eV per atom. A compound could do the same."], "values": {"formation energy": -0.254}}, {"method": "r²SCAN", "program": "our DFT code", "values": {"formation energy": -0.409, "cohesive energy": 2.46}, "vCPU_hours": 0.3, "longest_run": "Our DFT code, r²SCAN relaxation (7 atoms, 75 k-points, 4 steps): 83 s on 4 vCPUs (Intel Xeon)"}, {"method": "r²SCAN", "program": "VASP 6.6.1", "values": {"formation energy": -0.409, "cohesive energy": 2.45}}, {"method": "r²SCAN", "program": "ABINIT 10.8.3", "values": {"formation energy": -0.407}}, {"method": "r²SCAN+D3", "program": "our DFT code", "values": {"formation energy": -0.387}, "vCPU_hours": 0.26, "longest_run": "Our DFT code, r²SCAN+D3 single point (7 atoms, 36 k-points, spin-polarised): 64 s on 4 vCPUs (Intel Xeon)", "notes_on_the_results": {"notes": ["Its formation energy is from solid Hg (space group R-3m), fcc In (space group Fm-3m, not its usual form) and trigonal Te (space group P3_121)."]}}, {"method": "r²SCAN+D4", "program": "our DFT code", "values": {"formation energy": -0.394}, "vCPU_hours": 0.29, "longest_run": "Our DFT code, r²SCAN+D4 relaxation (7 atoms, 75 k-points, 7 steps): 77 s on 4 vCPUs (Intel Xeon)", "notes_on_the_results": {"notes": ["Its formation energy is from solid Hg (space group R-3m), fcc In (space group Fm-3m, not its usual form) and trigonal Te (space group P3_121)."]}}, {"method": "r²SCAN+rVV10", "program": "our DFT code", "values": {"formation energy": -0.376, "cohesive energy": 2.67}, "vCPU_hours": 0.34, "longest_run": "Our DFT code, r²SCAN+rVV10 relaxation (7 atoms, 75 k-points, 9 steps): 1.8 min on 4 vCPUs (AMD EPYC)"}, {"method": "SCAN", "program": "VASP 6.6.1", "values": {"formation energy": -0.336}}, {"method": "r²SCAN+rVV10, corrected for spin–orbit coupling", "program": "our DFT code", "structure_from": "r²SCAN+rVV10", "spin_orbit_shift_from": {"formation energy": "r²SCAN+rVV10+SOC in our DFT code"}, "values": {"formation energy": -0.378}, "vCPU_hours": 0.36, "longest_run": "Our DFT code, r²SCAN+rVV10+SOC single point with band energies (7 atoms, 75 k-points, with a search for the band edges over many further k-points): 49 s on 16 vCPUs (AMD EPYC)"}, {"method": "r²SCAN, corrected for spin–orbit coupling", "program": "our DFT code", "structure_from": "r²SCAN", "spin_orbit_shift_from": {"formation energy": "r²SCAN+SOC in our DFT code"}, "values": {"formation energy": -0.411}, "vCPU_hours": 0.34, "longest_run": "Our DFT code, r²SCAN+SOC single point with band energies (7 atoms, 75 k-points, with a search for the band edges over many further k-points): 64 s on 16 vCPUs (Intel Xeon)"}], "hybrid functionals": [{"method": "B3LYP", "program": "our DFT code", "values": {"formation energy": -0.412}, "vCPU_hours": 1.4, "longest_run": "Our DFT code, B3LYP relaxation (7 atoms, 32 k-points, 6 steps): 2.2 min on 16 vCPUs (AMD EPYC)"}, {"method": "HSE06", "program": "our DFT code", "values": {"formation energy": -0.42}, "vCPU_hours": 1.3, "longest_run": "Our DFT code, HSE06 relaxation (7 atoms, 32 k-points, 4 steps): 2.7 min on 16 vCPUs (Intel Xeon)"}, {"method": "HSE06", "program": "VASP 6.6.1", "values": {"formation energy": -0.428}}, {"method": "HSE06+D3", "program": "our DFT code", "values": {"formation energy": -0.351}, "vCPU_hours": 2.0, "longest_run": "Our DFT code, HSE06+D3 relaxation (7 atoms, 32 k-points, 5 steps): 4.7 min on 16 vCPUs (Intel Xeon)", "notes_on_the_results": {"notes": ["Its formation energy is from solid Hg (space group R-3m), fcc In (space group Fm-3m, not its usual form) and trigonal Te (space group P3_121)."]}}, {"method": "HSEsol", "program": "our DFT code", "values": {"formation energy": -0.395}, "vCPU_hours": 1.3, "longest_run": "Our DFT code, HSEsol relaxation (7 atoms, 32 k-points, 6 steps): 3.0 min on 16 vCPUs (Intel Xeon)"}, {"method": "PBE0", "program": "our DFT code", "values": {"formation energy": -0.437}, "vCPU_hours": 1.0, "longest_run": "Our DFT code, PBE0 relaxation (7 atoms, 32 k-points, 4 steps): 94 s on 16 vCPUs (AMD EPYC)"}, {"method": "r²SCAN0", "program": "our DFT code", "values": {"formation energy": -0.505}, "vCPU_hours": 1.4, "longest_run": "Our DFT code, r²SCAN0 relaxation (7 atoms, 32 k-points, 5 steps): 2.5 min on 16 vCPUs (AMD EPYC)"}, {"method": "r²SCANh", "program": "our DFT code", "values": {"formation energy": -0.448}, "vCPU_hours": 0.96, "longest_run": "Our DFT code, r²SCANh relaxation (7 atoms, 32 k-points, 4 steps): 89 s on 16 vCPUs (AMD EPYC)"}, {"method": "HSE06, corrected for spin–orbit coupling", "program": "our DFT code", "structure_from": "HSE06", "spin_orbit_shift_from": {"formation energy": "r²SCAN+SOC in our DFT code"}, "values": {"formation energy": -0.422}, "vCPU_hours": 0.57, "longest_run": "Our DFT code, r²SCAN+SOC single point with band energies (7 atoms, 75 k-points, with a search for the band edges over many further k-points): 68 s on 16 vCPUs (Intel Xeon)"}]}, "without_a_value": [{"methods": ["r²SCAN-L in VASP"], "why": "Our set-up doesn't run it."}, {"methods": ["OFR2 in VASP"], "why": "Our set-up doesn't run it."}], "notes_on_the_results": {"notes": ["The starting structure is a guess, made by ordering Hg and In as in a defect stannite, in the cell of an entry of the Crystallography Open Database, with 7 atoms in the primitive cell."]}}